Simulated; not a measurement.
{"formula": "Sc4NiRu2", "space_group": "R-3m", "property": "Mössbauer parameters", "of": {"nucleus": "99Ru"}, "method": {"name": "r²SCAN", "program": "dft", "known_error": "In our tests its isomer shifts missed 11 measured ones by 0.06 mm/s on average, of a range of 1.9."}, "notes": ["The parameters are for atoms at rest. Velocities are for the γ ray of 89.4 keV. The coupling is eQVzz, for the excited level's tabulated quadrupole moment Q of +231 mb (Stone, IAEA, INDC(NDS)-0833, 2021).", "The isomer shift is against Ru metal, from the density at the nucleus by a straight line that is fitted to the measured shifts of 11 sites. Four of those are complex ions, which we calculated in salts of our own choice. We haven't compared this nucleus's calculated couplings with measured ones."], "values": {"sites": {"Ru": {"isomer_shift_mm_per_s": 0.28, "quadrupole_coupling_mm_per_s": -0.05, "Vzz_1e21_V_per_m2": -0.66, "asymmetry": 0, "Vzz_axis": "along c (towards a neighbouring Sc)"}}}, "structure": {"cell": {"a": 4.477, "c": 21.89}, "sites": [["Sc", "6c", 0, 0, 0.1267], ["Sc", "6c", 0, 0, 0.3774], ["Ni", "3a", 0, 0, 0], ["Ru", "6c", 0, 0, 0.2535]], "relaxed_in": "r²SCAN", "starting_structure": "a calculated one from the Alexandria database"}, "ground_state": {"method": "r²SCAN", "program": "dft", "energy_above_hull_meV_per_atom": 107, "magnetic_order": "none"}, "notes_on_the_results": {"notes": ["By Löwdin's projections, Ru's d orbitals hold 7.74 electrons, and dxy + dx²−y² − (dxz + dyz)/2 − dz² is −0.01, with z along the axis of Vzz. These counts move charge from anions to cations, so they compare only between sites with like neighbours, and to about 0.03 electron. A positive imbalance makes Vzz more positive, but uneven p orbitals, which aren't counted, often outweigh it."]}, "run_times": {"this_property": ["r²SCAN single point with electric field gradients (7 atoms, 2,916 k-points): 28 s on 16 vCPUs (Intel Xeon).", "r²SCAN single point with electric field gradients (7 atoms, 1,372 k-points): 53 s on 4 vCPUs (Intel Xeon).", "r²SCAN single point (7 atoms, 864 k-points): 31 s on 4 vCPUs (Intel Xeon).", "Together these used 13 vCPU-minutes."]}}